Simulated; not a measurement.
{"formula": "Sr3GeO5", "space_group": "P4/ncc", "property": "point defect", "of": {"defect": "Sr vacancy", "site": ["Sr", "8f", 0.0558, 0.9442, 0.25]}, "method": {"name": "r²SCAN supercell at one k-point, searched from several starting structures in PBEsol, corrected for its size, and set against HSE06's band edges", "program": "VASP 6.6.1, with our DFT code for the band edges and the permittivity, and pydefect 0.10.1 for the correction"}, "notes": ["The remaining notes are on the crystal's structure and ground state.", "The gap in r²SCAN is typically 20 to 30% too narrow, by our tests."], "caution": "Some of these results are doubtful; see the notes after them.", "values": {"host_band_gap_eV": 4.62, "stable_charges": [0, -1, -2], "transition_levels": [{"charges": "0/-1", "above_valence_band_eV": 0.13, "below_conduction_band_eV": 4.5}, {"charges": "-1/-2", "above_valence_band_eV": 1.31, "below_conduction_band_eV": 3.31}], "formation_energy_with_fermi_level_at_valence_band_top_eV": {"0": 3.77, "-1": 3.89, "-2": 5.2}, "formation_energy_with_fermi_level_in_mid_gap_eV": 0.58, "growth_for_these_energies": {"favours_the_defect": "most", "chemical_potentials_from_elements_at_0_K_eV": {"Sr": -4.85}, "in_equilibrium_with": ["the phases into which the crystal would decompose, in its place", "O₂ gas at 1000 K and 1 bar", "solid SrO from the Materials Project"]}, "opposite_growth": {"chemical_potentials_from_elements_at_0_K_eV": {"Sr": -2.29}, "in_equilibrium_with": ["the phases into which the crystal would decompose, in its place", "elemental Ge", "solid SrO from the Materials Project", "solid Sr₂GeO₄ from the Materials Project"], "adds_to_formation_energy_eV": 2.56}, "unpaired_electrons": {"0": 0, "-1": 1, "-2": 0}, "capture_of_a_carrier": {"charge_before": -1, "captures": "electron", "zero_phonon_line_eV": 3.31, "relaxation_energy_eV": 0.76, "mean_phonon_energy_meV": 40, "huang_rhys_factor": 19.2, "classical_barrier_to_nonradiative_capture_eV": 2.13, "emission_peak_if_radiative_eV": 2.55, "emission_width_at_300_K_eV": 0.51}}, "structure": {"origin_choice": 2, "cell": {"a": 7.074, "c": 11.116}, "sites": [["Sr", "4c", 0.25, 0.25, 0.0114], ["Sr", "8f", 0.0558, 0.9442, 0.25], ["Ge", "4b", 0.75, 0.25, 0], ["O", "4c", 0.25, 0.25, 0.2921], ["O", "16g", 0.0755, 0.663, 0.4023]], "relaxed_in": "r²SCAN", "starting_structure": "a calculated one from the Alexandria database"}, "ground_state": {"method": "r²SCAN", "program": "our DFT code", "energy_above_hull_meV_per_atom": 6, "magnetic_order": "none"}, "notes_on_the_results": {"notes": ["Charges from +2 to −2 were calculated, in a supercell of 72 atoms whose images lie 10.0 Å apart. There, at one mean-value k-point, away from Γ, VASP relaxed 30 defect structures with PBEsol, and then, with r²SCAN, the best at each charge that the defect held. A relaxation stops, often at its first step in the second functional, once it is predicted to gain under 4 meV more in the first or 8 meV in the second, and that gain is counted. One that runs out of steps may have up to 50 meV left. The size correction (after Kumagai and Oba) uses a static permittivity of 11.0 to 14.0 by axis. Of two sites it is on the one that is lowest at a charge of −2, by 0.09 eV in PBEsol. Its other charges were started only there, and on another site its levels may differ.", "Aligned by the mean electrostatic potential, HSE06's valence-band top lies 0.75 eV below r²SCAN's, and its conduction-band bottom 0.21 eV above r²SCAN's, whose gap is 3.67 eV with the supercell's settings. Unless it is said below, a deep level stays put while those edges move, so its depth changes by that edge's shift.", "At a charge of −2, its 6 nearest O (at first 2.47 to 2.62 Å away) move by up to 0.4 Å outwards. At a charge of −1, with one unpaired electron and 91% of the atoms' spin on two O, its 6 nearest O (at first 2.47 to 2.62 Å away) move by up to 0.3 Å outwards. At a charge of 0, one O atom nearby moves 1.9 Å, and then has 1 O at 1.49 Å.", "These energies put the crystal 6 meV per atom above its competing phases of other formulas, which is within the functional's error, so it is taken as level with them, which narrows the chemical potentials' range or fixes them.", "At a charge of −1 the defect can capture an electron from the conduction-band bottom, which frees 3.31 eV. The atoms then move, by 3.2 amu^½ Å in mass-weighted distance, and give 0.76 eV to phonons, so the emission peaks at 2.55 eV. Of that relaxation, 0.36 eV is the correction for the cell's size, mostly for the ions' polarisation beyond it. The motion and its forces are only those within the cell. By the forces that set off that motion, the phonons' mean energy is 40 meV, and so the Huang–Rhys factor is 19. That makes the band 0.41 eV wide at half its height in the cold, and 0.51 eV at 300 K. The two states' parabolas cross 2.1 eV up, which is the classical barrier to capture without light. Any error in HSE06's gap passes into these energies. Stiff modes rule the phonons' mean energy, so the Huang–Rhys factor is a lower bound. The electron is taken from its band's edge, though by this method it first traps itself in this crystal, by 0.43 eV, which would lower the zero-phonon line by as much. In our tests in GaN, this method's emission peaks were 0.15 to 0.9 eV too low.", "At a charge of +2 at least one starting structure didn't settle, or rearranged the whole cell, and is left out. At a charge of 0 or above, the vacancy's holes can bond the anions around it in many ways. So further starting structures brought those anions together, or moved one towards the empty site. The most promising new structures, if any, were also relaxed in r²SCAN, and count where it finds them clearly lower. A still lower one isn't ruled out.", "O₂ is taken as no richer than at 1000 K and 1 bar, and all else is at 0 K. With the Fermi level less than 2.02 eV below the conduction-band bottom its energy is below zero, so it would form until it had pushed the Fermi level back.", "The level (0/−1) lies inside r²SCAN's own valence band, and would leave the gap if it moved with that edge to HSE06's. Only the nearest neighbours are listed, so longer bonds may be left out. HSE06 often makes so wide a gap too narrow, by a few tenths of an eV or, in the widest, by over 2 eV, so levels may lie further from one edge or both than is given, and one just inside the true gap may be missed. The edges' error also passes into the formation energies of charged states, and of those with a shallow or localised carrier."], "on_the_method": {"known_error": "This sort of defect wasn't checked systematically, but donors' levels deeper than 0.1 eV were 0.4 eV from measured ones on average, and anion vacancies' 0.6 eV; formation energies were 0.5 eV off for Schottky and Frenkel pairs, nearly all in halides, and a like calculation of neutral oxygen vacancies was 0.8 eV off."}}, "run_times": {"this_property": ["Our DFT code, r²SCAN single point (36 atoms, 16 k-points): 12 s on 4 vCPUs (Intel Xeon).", "Our DFT code, HSE06 single point with band energies (36 atoms, 18 k-points, bands at 1 k-point): 2.5 min on 16 vCPUs (Intel Xeon).", "Our DFT code, r²SCAN single point with band energies (36 atoms, 32 k-points, bands at 4 k-points): 21 s on 4 vCPUs (Intel Xeon).", "Our DFT code, r²SCAN DFPT Γ-point phonons, permittivity and Born charges with their ground state (36 atoms, 16 k-points, further k-points of its own for the field's response): 1.8 min on 16 vCPUs (AMD EPYC).", "pydefect, finite-size charge corrections, 22 runs: 2 to 4 s each on 4 vCPUs, summing to 57 s.", "Its runs, timed or not, include those on the perfect crystal, and any on an element, but not those behind its hull of competing phases."]}}